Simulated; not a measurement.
{"formula": "FeCr2S4", "space_group": "C2/m", "property": "a calculation that gave no result", "of": {"calculation": "an absorption spectrum", "settings": {"gap": "HSE06", "wavelength": 589, "thickness": 500}}, "method": {"name": "an absorption spectrum, for the crystal as relaxed in r²SCAN", "program": "dft"}, "notes": ["The remaining notes are on the crystal's structure and ground state.", "A real form can lie above another if it is made at high pressure or temperature. DFT can also misrank two forms, as r²SCAN puts rutile above anatase, and hcp Co above bcc.", "r²SCAN's large moments can open a gap in a chalcogenide or pnictide of Fe, Co or Ni that is really a metal, as FeSe is, though a real gap may also be over twice as wide.", "r²SCAN can choose the wrong magnetic order, or give one to a crystal that really has none."], "caution": "The crystal's structure or ground state is in some doubt; see the notes after the results.", "structure": {"cell": {"a": 12.849, "b": 3.458, "c": 6.03, "beta": 118.29}, "sites": [["Fe", "2a", 0, 0, 0], ["Cr", "4i", 0.2609, 0, 0.2715], ["S", "4i", 0.1299, 0, 0.4519], ["S", "4i", 0.366, 0, 0.0291]], "relaxed_in": "r²SCAN", "starting_structure": "a calculated one from the Materials Project"}, "ground_state": {"method": "r²SCAN", "program": "dft", "energy_above_hull_meV_per_atom": 30, "magnetic_order": "ferrimagnetic", "kind_of_order_is_decided_in_this_method": false}, "notes_on_the_results": {"notes": ["The electrons settled in another state when the spectrum was calculated.", "The remaining notes are on the crystal's structure and ground state.", "The crystal lies 30 meV per atom above another structure of this formula, a measured one (COD 9012149) in space group Fd-3m.", "The magnetic order is undecided, since the lowest states are too close to rank with confidence.", "The gap depends on the order: in r²SCAN and on the same k-points, another state, with opposed spins and no net moment, has a gap of 0.50 eV."]}, "run_times": {"this_calculation": ["r²SCAN single point with independent-particle optics, stopped by an error (7 atoms, 432 k-points, 40 empty bands, spin-polarised): 29 s on 16 vCPUs (AMD EPYC).", "r²SCAN single point with independent-particle optics (7 atoms, 432 k-points, 1 k-point for the optics, 24 empty bands, spin-polarised): 39 s on 16 vCPUs (AMD EPYC).", "Together these used 18 vCPU-minutes."]}}